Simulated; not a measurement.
{"formula": "LaPtGe", "space_group": "I4_1md", "property": "phonon-limited electrical resistivity", "method": {"name": "Harmonic phonons and their coupling to the electrons by linear response in r²SCAN, without spin–orbit coupling, and then the Boltzmann equation, whose result our own script scales to the converged plasma energy", "program": "dft", "known_error": "In our tests it gave 0.35 to 1.6 times the measured resistivities of 37 compounds, and typically 0.85 times."}, "notes": ["The mesh of phonons stands for a supercell 12 Å wide. The electrons' smearing of 0.4 eV, with which the phonons were calculated, can hide a weak charge-density wave. For the sums over the Fermi surface, the phonons and their coupling were interpolated onto a much denser mesh.", "The resistivity that is given without an axis is the inverse of the conductivity's mean over directions, the mean free path is a mean too, and the plasma energy a root mean square.", "Spin–orbit coupling is left out, which may matter with Pt.", "In our tests on 20 superconductors, λ in r²SCAN was typically 1.5 times the value inferred from experiment."], "caution": "Some of these results are doubtful; see the notes after them.", "structure": {"cell": {"a": 4.289, "c": 15.044}, "sites": [["La", "4a", 0, 0, 0], ["Pt", "4a", 0, 0, 0.4146], ["Ge", "4a", 0, 0, 0.5808]], "relaxed_in": "r²SCAN", "starting_structure": "a calculated one from the Materials Project"}, "values": {"resistivity_300K_microohm_cm": 120, "resistivity_by_axis_300K_microohm_cm": {"a": 120, "c": 130}, "resistivity_rise_300K_percent_per_K": 0.34, "resistivity_77K_microohm_cm": 26, "resistivity_of_8nm_wire_along_best_of_three_axes_300K_microohm_cm": 130, "current_weighted_mean_free_path_300K_nm": 2.2, "drude_lifetime_300K_fs": 4.5, "electronic_thermal_conductivity_by_wiedemann_franz_300K_W_per_m_K": 6.1, "plasma_energy_eV": 3.0, "plasma_energy_by_axis_eV": {"a": 3.2, "c": 2.6}, "root_mean_square_fermi_speed_1e6_m_per_s": 0.37, "states_of_both_spins_at_fermi_level_per_eV_per_atom": 0.59, "electron_phonon_coupling_lambda": 0.95, "transport_electron_phonon_coupling": 1.02, "phonon_energy_below_which_half_of_the_transport_coupling_lies_meV": 8.8, "phonon_energy_below_which_half_of_the_resistivity_at_77K_lies_meV": 8.5}, "measured": ["Measured: electron–phonon coupling constant 0.67 (tetragonal LaPtSi-type, ordered ternary variant of alpha-ThSi2, by McMillan's formula, specific heat and Tc)."], "ground_state": {"method": "r²SCAN", "program": "dft", "energy_above_hull_meV_per_atom": 0, "magnetic_order": "none"}, "notes_on_the_results": {"notes": ["In μΩ cm, the resistivity is 1207 times the transport coupling, λ_tr, over the square of the plasma energy in eV, times 0.99 for how fully 300 K excites the phonons, and times 0.90 for the rest: the current favours the states that scatter least, and the bands change within kT of the Fermi level. The rise with temperature and the value at 77 K are by Ziman's formula, which at 77 K lay 10 to 80% above the full Boltzmann equation in our tests.", "The mean free path is so short that a real crystal's resistivity would begin to saturate, below the value given. The wire is a square one along a, the best of three directions at right angles, whose walls scatter every electron diffusely. Wires in other directions may differ: in our two tests on cubic metals, they gave up to 7% more in NiAl, and about twice as much in ReO₃.", "The mean free path isn't scaled to the converged plasma energy, and its convergence with the mesh for the Fermi surface wasn't checked. With an eighth of the points on the mesh for the Fermi surface, the resistivity comes out within 1%, and the wire's differs by 1%. The full mesh's density of states is within 3% of the converged one. The phonons' own mesh wasn't refined. The phonons were calculated directly at none of the wavevectors that would double the primitive cell, so an instability there could be missed."]}, "run_times": {"this_property": ["r²SCAN single point, 2 runs (6 atoms): 7 s (64 k-points) and 25 s (800 k-points) on 4 vCPUs (Intel Xeon).", "r²SCAN relaxation (6 atoms, 288 k-points, 2 steps): 14 s on 4 vCPUs (Intel Xeon).", "r²SCAN DFPT electron–phonon coupling with its ground state, Boltzmann resistivity and Eliashberg equations (6 atoms, 243 k-points, 9-point q-mesh, 4,608-point fine k- and q-mesh): 28 min on 16 vCPUs (AMD EPYC).", "Together these used 7.6 vCPU-hours."]}}